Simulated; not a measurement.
{"material": "amorphous Hf₇₆La₁₉Si₅ oxide", "nominal_atomic_percent": {"Hf": 26.16, "La": 6.54, "O": 65.58, "Si": 1.72}, "how_its_cells_were_made": "The learned potential PET-MAD-S 1.6 cooled 6 melts of about 99 atoms (starting temperature 4100 to 4500 K) at 91 to 99 K/ps, with its pressure corrected to DFT's, to 45% of their starting temperature, and then to 300 K in a few ps. VASP, in r²SCAN+rVV10 without spin, then relaxed each glass's atoms and volume at 0 K. Springs kept the hot anions from pairing. So fast a quench leaves more disorder than a real glass has, and the composition may really crystallise or unmix.", "cells": 6, "density": {"method": "The volume that VASP's r²SCAN+rVV10 gave after the learned potential's quench.", "known_error": "It was 4% from the measured density (root mean square) in 45 oxide glasses and dense films.", "g_per_cm3": 8.63}, "thermal_conductivity": {"method": "Calculated by the harmonic theory of Allen and Feldman, in r²SCAN+rVV10 without spin, by our plane-wave PAW DFT code. That relaxed each cell's atoms again at its volume, to 0.003 eV/Å, and found its force constants by perturbation theory, at 500 eV and Γ. They were interpolated to 4×4×4 wavevectors, with the long-ranged forces of the Born charges. A mode's diffusivity sums its couplings to the others by the heat flux, and we gave that sum's delta function a Gaussian's standard deviation of 1.1 meV, which is four spacings of the lower half of the modes. The modes have Bose–Einstein statistics, and the structure is frozen at every temperature. Anharmonicity, the long free paths of sound waves, any electrons' heat and a film's interfaces are left out.", "known_error": "It usually reads low, and it failed its check on films. For about 55 bulk oxide glasses at room temperature, it gave a median 0.8 of the measured value, and 0.65 to 1.1 for eight in ten. About a quarter of those were measured as diffusivities, which we multiplied by our own heat capacities. For 19 oxide and nitride films the median was 0.8 too, but that range was 0.5 to 1.6, and it predicted the changes between one laboratory's films no better than assuming none. In–Zn and In–Ga–Zn oxides read 0.45 to 0.75, and no oxide of Hf or Zr could be checked. Other temperatures are nearly unchecked, and the cold values can be much lower still, as Si₃N₄'s was at 100 K.", "numerical_tests": "In tests on three to fourteen oxide cells each, other k-points, a higher cutoff or HSE06 moved the value at 300 K by under 2%. Twice the atoms moved Al₂O₃'s by 2%, and SiO₂'s by −1 ± 8%. VASP's force constants, with our own sum, agreed within 3% in two cells.", "cautions": ["Some of these results are doubtful; see the notes after them."], "at_300_k_w_per_m_k": 0.806, "its_standard_error_over_the_cells": 0.01, "by_cell_at_300_k_w_per_m_k": {"1": 0.839, "2": 0.828, "3": 0.819, "4": 0.771, "5": 0.796, "6": 0.783}, "thermal_diffusivity_at_300_k_mm2_per_s": 0.327, "by_temperature_w_per_m_k": {"100 K": 0.412, "150 K": 0.561, "200 K": 0.671, "250 K": 0.75, "300 K": 0.806, "400 K": 0.875, "500 K": 0.913, "600 K": 0.935}, "notes_on_the_results": {"cautions": ["In cell 1, some interpolated modes away from Γ are imaginary, and are left out."]}}, "minimum_thermal_conductivity": {"method": "Cahill and Pohl's formula, for comparison, with the speeds of sound from Voigt's averages of VASP's r²SCAN+rVV10 elastic constants. For those a learned potential proposed how the ions follow a strain.", "known_error": "For about 75 oxides and nitrides, the value at 300 K was a median 1.0 times the measured one, and 0.7 to 1.6 for eight in ten. Such cells' Young's moduli average about a fifth under the measured ones, so the speeds are probably a tenth low.", "longitudinal_and_transverse_speeds_km_per_s": [4.7, 2.38], "at_300_k_w_per_m_k": 0.87, "at_high_temperature_w_per_m_k": 0.96}, "thermodynamics": {"method": "Our harmonic sums over the same r²SCAN+rVV10 modes of our DFT code, at constant volume.", "known_error": "They weren't checked against measurements. They leave out anharmonicity, expansion, the glass transition and the configurational entropy.", "heat_capacity_j_per_g_k": {"100 K": 0.125, "150 K": 0.183, "200 K": 0.228, "250 K": 0.261, "300 K": 0.286, "400 K": 0.317, "500 K": 0.335, "600 K": 0.346}, "vibrational_entropy_at_300_k_j_per_k_and_mole_of_atoms": 21.0, "zero_point_energy_mev_per_atom": 66.5}, "vibrations": {"method": "Our sums over the same harmonic r²SCAN+rVV10 modes and Allen–Feldman diffusivities of our DFT code, with the cells pooled. A participation ratio is 1 where all atoms share a mode's energy equally.", "known_error": "They weren't checked against measurements. In four cells of various glasses, VASP's wavenumbers agreed within about 5 cm⁻¹ (root mean square). So small a cell describes the lowest band poorly, and overstates a localised mode's participation ratio.", "columns": ["per cent of the modes", "their mean diffusivity in mm²/s", "per cent of the conductivity at 300 K", "their mean participation ratio at Γ", "per cent of the infrared intensity at Γ, by the Born charges of every cell"], "by_wavenumber_per_cm": {"0 to 100": [11.1, 0.511, 22.5, 0.22, 1.4], "100 to 200": [19.8, 0.358, 27.3, 0.29, 5.8], "200 to 300": [14.8, 0.249, 13.1, 0.34, 19.5], "300 to 400": [13.8, 0.307, 13.5, 0.33, 30.1], "400 to 500": [13.6, 0.295, 11.1, 0.31, 18.0], "500 to 600": [12.0, 0.278, 7.8, 0.3, 12.7], "600 to 700": [6.9, 0.258, 3.4, 0.24, 4.9], "700 to 800": [4.9, 0.162, 1.2, 0.15, 2.5], "800 to 900": [1.5, 0.029, 0.1, 0.04, 1.3], "900 to 1000": [1.4, 0.037, 0.0, 0.04, 2.8], "1000 to 1100": [0.3, 0.063, 0.0, 0.03, 0.9]}}, "dielectric_response": {"method": "Perturbation theory in r²SCAN+rVV10 by our DFT code, on a shifted 2×2×2 mesh, with the ions' part from the harmonic modes at Γ. One soft mode can dominate that part in a cell, so these are medians over every cell.", "known_error": "These weren't themselves checked against measurements. In 356 oxide cells both constants were a median 2% above those of a method in VASP, whose static constant erred by about 25% against measured oxides. That one was 1.6 to 1.8 times too high for five of nine films with much La or Zr, and only 0.4 to 0.6 of the four highest measured constants, those of Nb₂O₅, SrTa₂O₆, LaLuO₃ and a bismuth borate.", "electronic_dielectric_constant": 4.28, "static_dielectric_constant": 21.2, "mean_born_charges_e": {"Hf": 4.92, "La": 4.29, "O": -2.47, "Si": 3.48}}, "run_times": ["r²SCAN+rVV10 relaxation, perturbation theory with a field and Allen–Feldman sums in our DFT code, 6 runs (99 to 101 atoms): 773 to 934 s each on 16 vCPUs (AMD EPYC)."]}